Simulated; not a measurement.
{"series": "Exchange of Cl in MO2Cl2 with HF, in the gas", "what_changes": "the central atom, M", "about": "These values are gathered from the members' own records, and the series may have further members that aren't given here. A pair of members is compared in the methods that have both. The methods disagree on it if two put it in opposite orders, each by more than any stated margin, and it's otherwise too close to tell if one is within that margin. Signs are counted likewise. A percentage is null where the mean size is within the margin. Agreement between methods doesn't show that they're right.", "quantities": [{"quantity": "the reaction's enthalpy at 298 K, in kJ/mol", "methods_and_checks": ["Single points, in Gaussian bases, on PBE0-D3(BJ) structures, with shared vibrational and spin–orbit terms. CCSD(T) is in a triple-zeta basis, with MP2's correction to quadruple zeta. A member may never have been made. The check that follows covers only the members that are marked as within it. On 30 measured exchange enthalpies (nearly all the mean, per ligand, of replacing all of a centre's halides, methyls or hydrides with HF or water), ωB97M-V is off by a mean of 5 kJ/mol (11%), and passes the marks that were set beforehand."], "members": [{"member": "CrO2Cl2", "note": "The DFT code warned of CrO2Cl2 in CCSD(T) (failed full ci check), so that method's value is less sure.", "ωB97M-V": 3.6, "PBE0-D3(BJ)": 10.9, "r²SCAN-D4": 1.0, "ωB97M(2)": 16.1, "CCSD(T)": 14.0}, {"member": "MoO2Cl2", "ωB97M-V": -1.2, "PBE0-D3(BJ)": 7.1, "r²SCAN-D4": -0.7, "ωB97M(2)": 6.2, "CCSD(T)": 9.7}, {"member": "WO2Cl2", "note": "It's within the check.", "ωB97M-V": -4.3, "PBE0-D3(BJ)": 3.3, "r²SCAN-D4": -4.8, "ωB97M(2)": 2.8, "CCSD(T)": 2.6}], "agreement": {"margin": 4.0, "all methods": {"on_each_member's_sign": {"agree": 0, "disagree": 0, "too_close_to_tell": 3}, "on_each_pair's_order": {"agree": 1, "disagree": 0, "too_close_to_tell": 2}}, "PBE0-D3(BJ) against ωB97M-V": {"on_each_member's_sign": {"agree": 0, "disagree": 0, "too_close_to_tell": 3}, "on_each_pair's_order": {"agree": 1, "disagree": 0, "too_close_to_tell": 2}, "mean_difference": 7.73, "mean_absolute_difference_as_percent_of_the_mean_size": null, "mean_absolute_difference_in_changes_between_members_as_percent_of_their_mean_size": 12.7}, "r²SCAN-D4 against ωB97M-V": {"on_each_member's_sign": {"agree": 1, "disagree": 0, "too_close_to_tell": 2}, "on_each_pair's_order": {"agree": 1, "disagree": 0, "too_close_to_tell": 2}, "mean_difference": -0.867, "mean_absolute_difference_as_percent_of_the_mean_size": null, "mean_absolute_difference_in_changes_between_members_as_percent_of_their_mean_size": 39.2}, "ωB97M(2) against ωB97M-V": {"on_each_member's_sign": {"agree": 0, "disagree": 0, "too_close_to_tell": 3}, "on_each_pair's_order": {"agree": 2, "disagree": 0, "too_close_to_tell": 1}, "mean_difference": 9.0, "mean_absolute_difference_as_percent_of_the_mean_size": null, "mean_absolute_difference_in_changes_between_members_as_percent_of_their_mean_size": 68.4}, "CCSD(T) against ωB97M-V": {"on_each_member's_sign": {"agree": 0, "disagree": 0, "too_close_to_tell": 3}, "on_each_pair's_order": {"agree": 2, "disagree": 0, "too_close_to_tell": 1}, "mean_difference": 9.4, "mean_absolute_difference_as_percent_of_the_mean_size": null, "mean_absolute_difference_in_changes_between_members_as_percent_of_their_mean_size": 50.6}}}, {"quantity": "the saddle point's enthalpy over the separate reactants at 298 K, in kJ/mol", "methods_and_checks": ["Single points, in Gaussian bases, on PBE0-D3(BJ) structures, with shared vibrational and spin–orbit terms. CCSD(T) is in a triple-zeta basis, with MP2's correction to quadruple zeta. A member may never have been made. The check that follows covers only the members that are marked as within it. A check on 9 measured activation energies (of β-hydride elimination from alkyls of B, Al and Ga, and of the decay of SiH4, Si2H6 and GeH4) missed its marks, as only 5 gave a saddle in PBE0. With ωB97M-V added for such saddles, 9 of the same cases give one, and ωB97M-V is off by a mean of 10 kJ/mol (6.3%), and most on Si2H6, whose saddle lies under its products. Its changes between like molecules are 83% off, and too few are clear for a verdict. Any complex of the two reactants isn't calculated here. Where a Lewis acid meets a base such as NH3 or H2O, the barrier from their complex can be higher by 100 kJ/mol or more."], "members": [{"member": "CrO2Cl2", "note": "The DFT code warned of CrO2Cl2 in CCSD(T) (failed full ci check), so that method's value is less sure.", "ωB97M-V": 70.6, "PBE0-D3(BJ)": 69.7, "r²SCAN-D4": 54.3, "ωB97M(2)": 60.2, "CCSD(T)": 71.0}, {"member": "MoO2Cl2", "ωB97M-V": 38.4, "PBE0-D3(BJ)": 39.6, "r²SCAN-D4": 27.1, "ωB97M(2)": 39.2, "CCSD(T)": 43.8}, {"member": "WO2Cl2", "ωB97M-V": 39.8, "PBE0-D3(BJ)": 39.4, "r²SCAN-D4": 26.9, "ωB97M(2)": 40.7, "CCSD(T)": 45.4}], "agreement": {"margin": 4.0, "all methods": {"on_each_member's_sign": {"agree": 3, "disagree": 0}, "on_each_pair's_order": {"agree": 2, "disagree": 0, "too_close_to_tell": 1}}, "PBE0-D3(BJ) against ωB97M-V": {"on_each_member's_sign": {"agree": 3, "disagree": 0}, "on_each_pair's_order": {"agree": 2, "disagree": 0, "too_close_to_tell": 1}, "mean_difference": -0.0333, "mean_absolute_difference_as_percent_of_the_mean_size": 1.7, "mean_absolute_difference_in_changes_between_members_as_percent_of_their_mean_size": 6.5}, "r²SCAN-D4 against ωB97M-V": {"on_each_member's_sign": {"agree": 3, "disagree": 0}, "on_each_pair's_order": {"agree": 2, "disagree": 0, "too_close_to_tell": 1}, "mean_difference": -13.5, "mean_absolute_difference_as_percent_of_the_mean_size": 27.2, "mean_absolute_difference_in_changes_between_members_as_percent_of_their_mean_size": 15.5}, "ωB97M(2) against ωB97M-V": {"on_each_member's_sign": {"agree": 3, "disagree": 0}, "on_each_pair's_order": {"agree": 2, "disagree": 0, "too_close_to_tell": 1}, "mean_difference": -2.9, "mean_absolute_difference_as_percent_of_the_mean_size": 8.1, "mean_absolute_difference_in_changes_between_members_as_percent_of_their_mean_size": 35.1}, "CCSD(T) against ωB97M-V": {"on_each_member's_sign": {"agree": 3, "disagree": 0}, "on_each_pair's_order": {"agree": 2, "disagree": 0, "too_close_to_tell": 1}, "mean_difference": 3.8, "mean_absolute_difference_as_percent_of_the_mean_size": 7.7, "mean_absolute_difference_in_changes_between_members_as_percent_of_their_mean_size": 16.1}}}]}